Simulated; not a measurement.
{"formula": "SrHfSi2O7", "space_group": "P2_1/c", "property": "band gap under pressure", "method": {"name": "r²SCAN, from cells of slightly less and more volume with the shape and atoms relaxed, at 0 K", "program": "dft", "known_error": "In our tests of r²SCAN on nine mostly stiff crystals without moments, the gap's dE/d ln V was on average 1.0 eV from the measured one and its dE/dP 7 meV per GPa, though a soft crystal's error per GPa can be many times that."}, "notes": ["The slopes leave out spin–orbit coupling, which can change them.", "The remaining notes are on the crystal's structure and ground state.", "The gap in r²SCAN is typically 20 to 30% too narrow, by our tests."], "values": {"gap_slope_with_pressure_meV_per_GPa": 47.2, "gap_slope_with_log_volume_eV": -5.17, "least_direct_gap_slope_with_log_volume_eV": -5.17, "hydrostatic_bulk_modulus_GPa": 110}, "structure": {"cell": {"a": 7.765, "b": 8.045, "c": 10.056, "beta": 111.84}, "sites": [["Sr", "4e", 0.2166, 0.0198, 0.2042], ["Hf", "4e", 0.2429, 0.011, 0.7546], ["Si", "4e", 0.1762, 0.712, 0.9598], ["Si", "4e", 0.4349, 0.2476, 0.5426], ["O", "4e", 0.0252, 0.5908, 0.8487], ["O", "4e", 0.134, 0.595, 0.4059], ["O", "4e", 0.1954, 0.7038, 0.1252], ["O", "4e", 0.3093, 0.2283, 0.8755], ["O", "4e", 0.3254, 0.1363, 0.6177], ["O", "4e", 0.3693, 0.6525, 0.939], ["O", "4e", 0.4912, 0.0788, 0.1309]], "relaxed_in": "r²SCAN", "starting_structure": "a calculated one from the Open Quantum Materials Database"}, "ground_state": {"method": "r²SCAN", "program": "dft", "energy_above_hull_meV_per_atom": 0, "band_gap_eV": 5.77, "band_gap_with_spin_orbit_eV": 5.77, "magnetic_order": "none"}, "notes_on_the_results": {"notes": ["With 2% less and more volume (steps of 0.02 in ln V), and the shape and atoms relaxed, the pressure changes by +2.30 and −2.09 GPa, which is a bulk modulus of 110 GPa. Each 1% of volume changes a by 0.28%, b by 0.48% and c by 0.21%, and the angles too.", "The r²SCAN gap changes by +102 meV when squeezed and by −105 meV when stretched, so dE/d ln V is −5.17 eV and dE/dP is 47.2 meV per GPa.", "The gap stays direct, so the least direct gap has nearly the same slope."]}, "run_times": {"this_property": ["r²SCAN relaxation in a fixed cell, 9 runs (44 atoms, 72 k-points): from 34 s (2 steps) to 2.1 min (6 steps) on 16 vCPUs (Intel Xeon), summing to 12 min.", "r²SCAN single point with band energies, 3 runs (44 atoms, bands at 42 k-points): from 25 s (3×3×3 k-mesh) to 45 s (20 k-points) on 16 vCPUs (Intel Xeon), summing to 1.8 min.", "Together these used 3.8 vCPU-hours."]}}